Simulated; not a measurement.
{"formula": "Zr5Zn3", "space_group": "Cmmm", "property": "electric field gradients and quadrupole couplings", "method": {"name": "r²SCAN", "program": "dft", "known_error": "In our tests on 74 crystals, 83 quadrupole couplings of various elements lay typically 10% from the measured ones, and within 25% four times in five, though small ones can be far off."}, "notes": ["The gradients are for atoms at rest. Vzz is the tensor's principal value of largest size. A coupling is the size of eQVzz/h, for the isotope's tabulated quadrupole moment Q (Stone, IAEA, INDC(NDS)-0833, 2021). A site's number counts its element's sites in the structure's order."], "caution": "Some of these results are doubtful; see the notes after them.", "values": {"sites": {"Zr1": {"Vzz_1e21_V_per_m2": -1.54, "asymmetry": 0.33, "isotope": "91Zr", "quadrupole_coupling_size_MHz": 6.54, "highest_NQR_line_MHz": 1.92}, "Zr2": {"Vzz_1e21_V_per_m2": -2.77, "asymmetry": 0.26, "isotope": "91Zr", "quadrupole_coupling_size_MHz": 11.8, "highest_NQR_line_MHz": 3.48}, "Zr3": {"Vzz_1e21_V_per_m2": 1.09, "asymmetry": 0.03, "isotope": "91Zr", "quadrupole_coupling_size_MHz": 4.65, "highest_NQR_line_MHz": 1.39}, "Zn1": {"Vzz_1e21_V_per_m2": 2.86, "asymmetry": 0.08, "Vzz_axis": "along b", "isotope": "67Zn", "quadrupole_coupling_size_MHz": 8.45, "highest_NQR_line_MHz": 2.53}, "Zn2": {"Vzz_1e21_V_per_m2": -1.28, "asymmetry": 0.83, "Vzz_axis": "along a", "isotope": "67Zn", "quadrupole_coupling_size_MHz": 3.77, "highest_NQR_line_MHz": 1.03}}}, "structure": {"cell": {"a": 7.634, "b": 9.058, "c": 4.544}, "sites": [["Zr", "2a", 0, 0, 0], ["Zr", "4e", 0.25, 0.25, 0], ["Zr", "4h", 0.2734, 0, 0.5], ["Zn", "2b", 0.5, 0, 0], ["Zn", "4j", 0, 0.2298, 0.5]], "relaxed_in": "r²SCAN", "starting_structure": "a calculated one from the Alexandria database"}, "ground_state": {"method": "r²SCAN", "program": "dft", "energy_above_hull_meV_per_atom": 89, "magnetic_order": "none"}, "notes_on_the_results": {"notes": ["At Zr1, Zr2 and Zr3, a coarser mesh of k-points may change the gradient by up to a quarter, or by 0.04 × 10²¹ V/m² where it is small.", "Where the asymmetry is near 1, Vzz's sign and axis say little.", "The remaining notes are on the crystal's structure and ground state.", "Another structure of this formula, one from Alexandria in space group P4/mmm, lies 76 meV per atom below the crystal."]}, "run_times": {"this_property": ["r²SCAN single point with electric field gradients, 2 runs (8 atoms): 14 s (1,134 k-points) and 22 s (2,496 k-points) on 16 vCPUs (Intel Xeon)."]}}